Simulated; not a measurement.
{"formula": "Pd2CuAs", "space_group": "Fm-3m", "property": "relaxed structure and formation energy", "method": {"name": "r²SCAN", "program": "dft", "known_error": "On compounds other than oxides and halides in our tests, it missed measured formation enthalpies by 0.06 eV per atom and volumes by 1.6% on average. Its competing phases and elements may have used any of our builds. Put on one zero, their energies agreed within 0.13 meV per atom in nine of ten, but about one magnetic run in fifty ended in another state."}, "notes": ["A learned potential took the relaxation's first steps, and DFT finished it. No distortion of lower symmetry was looked for, except any that an order of spins or orbitals brings, so the crystal may be unstable against one.", "The hull is built from a list of measured and predicted phases of these elements, in the same method. Most of those were relaxed by a learned potential and then loosely by DFT, which in a few left the potential's cell as it was.", "In our tests the cohesive energies of 22 transition metals missed by 0.4 eV per atom on average, and a compound carries its elements' errors in proportion.", "The states at the Fermi level are averaged over about 0.1 eV.", "The formation energy is relative to fcc Pd (ferromagnetic in r²SCAN, unlike the real metal; the moments lower that metal by about 10 meV per Pd atom), fcc Cu and black As (not its usual form).", "Our list of phases has no other structure of this formula, so none was compared."], "structure": {"cell": {"a": 6.125}, "sites": [["Pd", "8c", 0.25, 0.25, 0.25], ["Cu", "4a", 0, 0, 0], ["As", "4b", 0.5, 0.5, 0.5]], "relaxed_in": "r²SCAN", "before_relaxation": {"source": "a calculated one from the Alexandria database", "space_group": "Fm-3m", "cell": {"a": 6.192}, "sites": [["Pd", "8c", 0.25, 0.25, 0.25], ["Cu", "4a", 0, 0, 0], ["As", "4b", 0.5, 0.5, 0.5]]}}, "values": {"formation_energy_eV_per_atom": -0.189, "energy_above_hull_meV_per_atom": 91, "cohesive_energy_eV_per_atom": 3.93, "band_gap_eV": 0.0, "states_at_fermi_level_per_eV_per_atom": 0.38, "unenhanced_sommerfeld_coefficient_mJ_per_K2_per_mol_of_atoms": 0.89, "density_g_per_cm3": 10.15, "volume_Å3_per_atom": 14.36, "magnetic_order": "none", "dimensions_of_bonding": 3, "is_polar": false, "nearest_neighbours_Å": {"Pd–As": 2.65, "Pd–Cu": 2.65}, "neighbours": {"Pd": "4 Cu at 2.65 Å, 4 As at 2.65 Å and 6 Pd at 3.06 Å [PdAs₄ tetrahedron]", "Cu": "8 Pd at 2.65 Å and 6 As at 3.06 Å", "As": "8 Pd at 2.65 Å and 6 Cu at 3.06 Å"}, "lowest_mixture_of_other_formulas": [{"formula": "Pd7As3", "space_group": "R-3", "share_of_atoms": 0.682, "formation_energy_eV_per_atom": -0.376, "structure_is_by_analogy": true}, {"formula": "Cu", "share_of_atoms": 0.25}, {"formula": "PdAs2", "space_group": "Pa-3", "share_of_atoms": 0.068, "formation_energy_eV_per_atom": -0.345, "structure_is_from": "the Materials Project"}], "energy_above_that_mixture_meV_per_atom": 91}, "notes_on_the_results": {"notes": ["Through its 4 As, Pd shares faces with 4 Cu, edges with 6 Pd, and corners with 16 Pd (Pd–As–Pd 109 to 180°) and 12 Cu. Through its 6 As, Cu shares faces with 8 Pd, edges with 12 Cu, and corners with 24 Pd and 6 Cu (Cu–As–Cu 180°).", "No lower state came from starting with parallel spins."]}, "run_times": {"relaxation_and_ground_state": ["The learned potential PET-MAD, first guess at the structure, which DFT may not use (4 atoms): 11 s on 4 vCPUs (AMD EPYC).", "r²SCAN single point, 4 runs (4 atoms): from 4 s (8×8×8 k-mesh, light settings) to 6 s (8×8×8 k-mesh, spin-polarised, light settings) on 4 vCPUs (Intel Xeon), summing to 21 s.", "r²SCAN relaxation, 2 runs (4 atoms): 10 s (9×9×9 k-mesh, 5 steps) and 11 s (15×15×15 k-mesh, 2 steps) on 4 vCPUs (Intel Xeon).", "r²SCAN single point with band energies (4 atoms, 9×9×9 k-mesh, bands at 132 k-points): 10 s on 4 vCPUs (Intel Xeon).", "Together these used 4.2 vCPU-minutes."]}}